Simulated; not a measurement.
{"material": "amorphous SiO₂/largely crystalline HfO₂ with an oxide layer of 75% U and 25% Yb", "family": "dipole layers between amorphous silica and largely crystalline hafnia", "design": {"dopant": "U", "codopant": "Yb", "share": 25}, "added_cations_1e14_per_cm2": {"U": 5.44, "Yb": 1.81}, "method": "Learned potentials made this structure. NEP89 quenched the two films, and PET-MAD relaxed them, and then, with every mass set to 25 u, melted the middle of the stack at 5000 K, held it at 3200 K for 4.5 ps, cooled it to 1400 K in 9 ps and then to 100 K, and relaxed it. r²SCAN in VASP at 420 eV (PAW, Γ point, dipole correction) then relaxed it for up to 12 steps, towards 0.12 eV/Å. Atoms tagged 0 stayed where the potentials put them, and those tagged 2 moved as one body. A threshold shift is the vacuum step of a blank, which is the same stack with a layer of HfO₂, less this stack's. The learned potential is poor for open 4f shells, so it melted Lu in place of Yb, and only the DFT relaxation tells the two apart. There Yb is trivalent, with its 4f electrons held in the core, so their levels are left out of the gap. Our DFT code has no PAW file of Eu, Gd or Yb with 4f in the core, so VASP calculated these cells. The undoped ones are our DFT code's.", "check_against_measurements": "This method missed its check: for six elements, differences between mean shifts were 0.32 V off, where 0.25 was allowed and predicting no change gives 0.44. That supports a large change's direction, and not its size. The other quantities are unchecked. No measured shift was compared for U. No measured shift was compared for Yb.", "limits": "There is no silicon channel, gate metal or fixed charge, and the layer was put at the interface by hand. The potentials have no explicit long-range electrostatics. PET-MAD's energies favour large dipoles more than r²SCAN's do, so it probably exaggerates differences between layers. The slab's free faces can set its gap. The melt's height is fixed by an assumed volume for each oxide, which the added thickness mostly repeats.", "note": "This is one small glass. Its step scatters from glass to glass by 0.6 to 1.2 V, depending on the layer, so only the mean of many is a prediction. A state's shares are of its weight inside VASP's PAW spheres, and another division would give other shares.", "zero_of_the_shifts": "The blank only adds HfO₂ to HfO₂, which should shift nothing, yet its vacuum step lies 0.26 ± 0.05 V from that of the stack with no layer, for an unknown cause. So the zero of these shifts is unsure by about that much, and those from the blank were mostly more negative than the measured ones. This layer's mean shift is negative from the blank and positive from the stack with no layer, so the calculation doesn't show which way it moves a threshold.", "threshold_shift_of_all_cells_V": {"mean": -0.079, "standard_error": 0.065, "cells": 127, "mean_from_the_stack_with_no_layer": 0.186}, "r2SCAN": {"vacuum_step_hafnia_less_silica_eV": -0.807, "slab_gap_eV": 0.561, "highest_filled_state_shares": {"O": 0.95, "Si": 0.01, "Hf": 0.01, "Yb": 0.02, "U": 0.01}, "lowest_empty_state_shares": {"O": 0.02, "Si": 0.0, "Hf": 0.0, "Yb": 0.0, "U": 0.98}, "threshold_shift_V": -1.051, "largest_force_left_eV_per_angstrom": 0.103, "dopants": {"U": {"effective_coordination_number": 5.08, "oxygen_bond_angstrom": 2.045, "share_of_its_oxygens_on_Si": 0.28, "share_of_its_oxygens_on_Hf": 0.66}, "Yb": {"effective_coordination_number": 5.36, "oxygen_bond_angstrom": 2.222, "share_of_its_oxygens_on_Si": 0.42, "share_of_its_oxygens_on_Hf": 0.42}}, "Si_O_Si_bridges": 40, "oxygens_on_one_Si": 16, "O_O_bonds": 0}, "structure_from_the_learned_potentials": {"cell_angstrom": [10.5, 10.5, 30.0], "elements": "O O Si O Si O O O O O Si Si O O O O O O O Si O O Si O O O O O Si O O O O Si O Si O Si O O Si O O O Si O O O Si O Si Si Si Si Si O O O O O O O O O Si Si Si Si O Si O Si Hf O O O Hf Hf O O O O O O Hf Hf O O O O O O O O O O O O O O O Hf Hf O O Hf Hf O O Hf Hf O O O Hf O O Hf Hf Hf O Hf O O O O O Hf O O Hf Hf O Hf O O O O Hf Hf O O Hf Hf O O Yb U O Yb O O U O O O O O O O O U O O O U O O O U O U O", "tags": "00010011011110000011101100110101000001010110010010111111110011111000000011221221212122212111122122222211211112222122112211212112221121111212111211111111111111111111111111111", "positions_angstrom": [[3.497, 2.172, 6.201], [4.709, 10.22, 8.528], [0.591, 2.062, 8.563], [7.587, 2.683, 9.305], [2.102, 1.363, 6.211], [1.678, 7.81, 5.104], [0.475, 2.583, 10.101], [2.962, 2.945, 10.152], [9.574, 1.588, 8.22], [8.4, 0.584, 10.522], [6.843, 4.052, 9.702], [4.775, 3.001, 16.759], [4.915, 1.218, 10.74], [1.025, 2.388, 5.546], [9.637, 4.157, 6.294], [4.038, 8.484, 5.756], [7.383, 0.137, 8.17], [5.687, 0.768, 6.361], [5.391, 6.913, 10.343], [4.51, 2.574, 9.986], [5.528, 2.014, 17.785], [10.448, 8.305, 8.836], [4.295, 10.318, 10.207], [5.463, 3.753, 10.487], [1.365, 6.654, 7.484], [8.922, 6.267, 7.915], [8.116, 7.54, 9.927], [2.463, 7.778, 9.718], [2.509, 8.99, 5.862], [0.276, 10.495, 11.101], [2.26, 10.498, 5.336], [2.692, 10.366, 10.348], [4.19, 7.248, 8.132], [8.236, 1.189, 9.038], [9.948, 6.637, 5.569], [6.011, 10.142, 7.503], [7.526, 5.428, 5.874], [3.892, 6.895, 9.655], [5.747, 3.474, 6.276], [8.291, 8.024, 14.559], [4.978, 2.168, 6.816], [9.246, 1.153, 13.086], [6.853, 4.828, 18.124], [4.911, 2.234, 8.459], [9.001, 5.64, 6.423], [7.164, 7.234, 12.283], [5.216, 6.1, 6.236], [1.629, 1.094, 7.76], [4.773, 6.786, 14.764], [0.963, 3.523, 7.923], [7.756, 8.485, 13.108], [9.484, 7.011, 9.231], [4.987, 9.514, 13.082], [1.758, 10.329, 11.726], [6.981, 6.719, 10.784], [3.244, 5.451, 9.952], [7.399, 0.939, 15.428], [2.045, 1.17, 12.587], [6.573, 4.87, 8.329], [2.074, 9.091, 7.414], [7.505, 5.17, 10.665], [4.775, 9.322, 11.432], [0.21, 2.379, 19.808], [1.893, 9.009, 12.652], [9.334, 0.171, 11.799], [6.244, 4.941, 6.722], [4.938, 7.596, 6.764], [1.471, 7.997, 8.409], [6.199, 8.6, 7.036], [1.042, 6.544, 5.885], [1.518, 5.007, 5.601], [0.704, 3.779, 6.321], [3.095, 10.454, 20.393], [6.93, 0.644, 19.483], [6.479, 6.469, 23.081], [9.979, 3.946, 22.892], [5.183, 5.171, 19.212], [8.229, 5.354, 23.374], [8.225, 9.233, 24.827], [8.82, 7.79, 20.0], [6.479, 3.945, 22.89], [7.626, 9.251, 17.932], [2.979, 6.469, 23.083], [2.9, 1.725, 19.503], [4.728, 5.355, 23.373], [1.227, 0.106, 23.359], [8.232, 6.794, 24.893], [8.308, 2.478, 20.763], [9.978, 1.226, 23.073], [1.249, 10.476, 21.247], [0.959, 5.309, 21.341], [8.527, 10.166, 21.043], [4.484, 5.707, 21.157], [4.726, 9.234, 24.831], [4.729, 6.793, 24.896], [0.74, 2.51, 14.751], [6.476, 9.197, 22.878], [4.727, 3.98, 24.842], [9.979, 6.472, 23.072], [4.726, 1.538, 24.888], [9.979, 9.2, 22.876], [6.479, 7.944, 24.464], [8.19, 6.131, 18.88], [2.654, 9.707, 18.597], [2.979, 9.195, 22.877], [1.228, 9.849, 17.124], [10.395, 8.913, 20.738], [10.337, 9.929, 18.946], [0.602, 6.017, 14.61], [1.228, 5.354, 23.372], [9.979, 7.942, 24.458], [1.229, 3.98, 24.844], [1.228, 1.538, 24.89], [9.757, 4.814, 18.908], [2.979, 7.943, 24.464], [2.978, 1.221, 23.072], [8.397, 5.266, 21.124], [6.774, 0.647, 17.287], [9.979, 2.688, 24.471], [6.478, 2.687, 24.47], [4.954, 9.188, 19.717], [2.758, 1.31, 14.41], [8.227, 3.98, 24.846], [0.287, 8.174, 16.454], [2.977, 3.945, 22.888], [3.096, 3.431, 14.03], [5.187, 7.041, 16.355], [4.727, 0.105, 23.358], [1.224, 6.793, 24.894], [6.478, 1.221, 23.075], [6.285, 1.994, 20.918], [2.633, 6.196, 20.6], [8.228, 1.538, 24.892], [7.056, 8.999, 19.911], [5.997, 5.93, 14.268], [8.607, 1.629, 17.648], [1.43, 4.21, 16.788], [1.227, 9.233, 24.83], [8.867, 8.468, 16.351], [8.228, 0.108, 23.358], [3.637, 6.698, 18.845], [2.798, 8.306, 16.519], [9.156, 1.044, 19.425], [2.978, 2.687, 24.468], [8.953, 9.166, 12.288], [6.577, 9.562, 13.315], [7.125, 5.042, 15.79], [9.274, 1.727, 15.208], [10.459, 5.902, 9.986], [1.909, 8.091, 14.521], [9.772, 10.394, 15.897], [2.308, 4.506, 19.467], [2.056, 2.991, 18.171], [1.434, 4.686, 12.213], [6.387, 7.049, 19.384], [3.221, 6.207, 14.667], [1.883, 10.249, 15.262], [4.338, 0.306, 13.765], [8.647, 3.552, 15.14], [4.78, 0.67, 21.31], [5.443, 3.481, 20.191], [1.484, 4.407, 10.317], [5.725, 3.548, 15.637], [5.15, 9.871, 16.89], [1.086, 1.413, 17.384], [4.312, 8.373, 17.81], [1.557, 7.874, 20.562], [3.422, 2.193, 16.301], [4.145, 4.173, 17.727], [1.71, 4.554, 14.513], [4.414, 8.2, 13.932], [9.88, 4.004, 20.702], [8.416, 6.627, 16.988]]}, "structure_after_r2SCAN": {"cell_angstrom": [10.5, 10.5, 30.0], "elements": "O O Si O Si O O O O O Si Si O O O O O O O Si O O Si O O O O O Si O O O O Si O Si O Si O O Si O O O Si O O O Si O Si Si Si Si Si O O O O O O O O O Si Si Si Si O Si O Si Hf O O O Hf Hf O O O O O O Hf Hf O O O O O O O O O O O O O O O Hf Hf O O Hf Hf O O Hf Hf O O O Hf O O Hf Hf Hf O Hf O O O O O Hf O O Hf Hf O Hf O O O O Hf Hf O O Hf Hf O O Yb U O Yb O O U O O O O O O O O U O O O U O O O U O U O", "tags": "00010011011110000011101100110101000001010110010010111111110011111000000011221221212122212111122122222211211112222122112211212112221121111212111211111111111111111111111111111", "positions_angstrom": [[3.497, 2.172, 6.201], [4.709, 10.22, 8.528], [0.591, 2.062, 8.563], [7.585, 2.682, 9.3], [2.102, 1.363, 6.211], [1.678, 7.81, 5.104], [0.472, 2.62, 10.097], [2.943, 2.98, 10.044], [9.574, 1.588, 8.22], [8.374, 0.587, 10.518], [6.846, 4.051, 9.7], [4.896, 2.932, 16.542], [4.861, 1.232, 10.749], [1.025, 2.388, 5.546], [9.637, 4.157, 6.294], [4.038, 8.484, 5.756], [7.383, 0.137, 8.17], [5.687, 0.768, 6.361], [5.399, 6.89, 10.339], [4.507, 2.585, 9.974], [5.617, 1.906, 17.549], [10.448, 8.305, 8.836], [4.287, 10.331, 10.158], [5.456, 3.763, 10.48], [1.365, 6.654, 7.484], [8.922, 6.267, 7.915], [8.098, 7.546, 9.889], [2.463, 7.773, 9.712], [2.509, 8.99, 5.862], [0.27, 10.488, 10.965], [2.26, 10.498, 5.336], [2.684, 10.363, 10.229], [4.19, 7.248, 8.132], [8.236, 1.189, 9.038], [9.948, 6.637, 5.569], [6.011, 10.142, 7.503], [7.526, 5.428, 5.874], [3.903, 6.919, 9.662], [5.747, 3.474, 6.276], [8.266, 8.039, 14.505], [4.978, 2.168, 6.816], [9.338, 1.138, 13.017], [6.997, 4.788, 17.867], [4.911, 2.234, 8.459], [9.001, 5.64, 6.423], [7.201, 7.245, 12.242], [5.216, 6.1, 6.236], [1.629, 1.094, 7.76], [4.804, 6.706, 14.567], [0.963, 3.523, 7.923], [7.782, 8.507, 13.046], [9.477, 7.023, 9.222], [5.015, 9.487, 12.967], [1.753, 10.308, 11.594], [6.988, 6.711, 10.763], [3.242, 5.471, 9.987], [7.5, 0.989, 15.248], [2.042, 1.152, 12.44], [6.573, 4.87, 8.329], [2.074, 9.091, 7.414], [7.525, 5.164, 10.653], [4.788, 9.292, 11.321], [0.353, 2.257, 19.525], [1.894, 8.972, 12.481], [9.363, 0.156, 11.732], [6.244, 4.941, 6.722], [4.938, 7.596, 6.764], [1.471, 7.997, 8.409], [6.199, 8.6, 7.036], [1.042, 6.544, 5.885], [1.518, 5.007, 5.601], [0.704, 3.779, 6.321], [3.258, 10.479, 20.143], [7.08, 0.573, 19.28], [6.663, 6.307, 22.791], [10.163, 3.784, 22.601], [5.348, 5.096, 18.973], [8.412, 5.191, 23.083], [8.408, 9.07, 24.537], [8.983, 7.705, 19.739], [6.663, 3.782, 22.6], [7.789, 9.211, 17.755], [3.162, 6.306, 22.793], [3.059, 1.714, 19.278], [4.912, 5.192, 23.083], [1.411, -0.056, 23.069], [8.416, 6.632, 24.603], [8.496, 2.377, 20.533], [10.162, 1.063, 22.783], [1.42, 10.348, 20.964], [1.149, 5.158, 21.076], [8.703, 10.067, 20.796], [4.655, 5.578, 20.895], [4.91, 9.071, 24.541], [4.912, 6.631, 24.606], [0.813, 2.481, 14.6], [6.659, 9.035, 22.588], [4.91, 3.818, 24.552], [10.162, 6.309, 22.781], [4.91, 1.376, 24.598], [10.162, 9.038, 22.586], [6.663, 7.781, 24.174], [8.349, 6.033, 18.674], [2.806, 9.669, 18.376], [3.162, 9.032, 22.587], [1.338, 9.831, 16.929], [10.555, 8.805, 20.472], [10.478, 9.845, 18.68], [0.636, 6.091, 14.366], [1.411, 5.192, 23.082], [10.162, 7.779, 24.168], [1.413, 3.818, 24.554], [1.412, 1.375, 24.6], [9.901, 4.682, 18.649], [3.162, 7.781, 24.174], [3.161, 1.058, 22.782], [8.576, 5.143, 20.836], [6.879, 0.568, 17.094], [10.162, 2.525, 24.181], [6.662, 2.524, 24.18], [5.126, 9.117, 19.447], [2.789, 1.31, 14.234], [8.411, 3.817, 24.556], [0.45, 8.151, 16.211], [3.16, 3.782, 22.598], [3.113, 3.423, 13.861], [5.281, 6.918, 16.153], [4.91, -0.058, 23.068], [1.407, 6.63, 24.604], [6.662, 1.059, 22.785], [6.461, 1.933, 20.708], [2.801, 6.101, 20.369], [8.412, 1.376, 24.602], [7.21, 8.902, 19.712], [5.987, 5.83, 14.012], [8.701, 1.583, 17.459], [1.553, 4.243, 16.52], [1.41, 9.07, 24.54], [9.019, 8.421, 16.228], [8.412, -0.055, 23.068], [3.795, 6.615, 18.641], [2.93, 8.29, 16.316], [9.277, 0.932, 19.196], [3.162, 2.524, 24.178], [9.004, 9.157, 12.242], [6.605, 9.592, 13.191], [7.201, 5.06, 15.566], [9.37, 1.721, 15.104], [10.455, 5.913, 9.972], [1.95, 8.056, 14.353], [9.852, 10.348, 15.807], [2.399, 4.447, 19.197], [2.181, 2.954, 17.921], [1.37, 4.666, 12.119], [6.561, 6.959, 19.198], [3.239, 6.158, 14.49], [1.948, 10.23, 15.069], [4.342, 0.28, 13.609], [8.775, 3.574, 15.033], [4.965, 0.598, 21.046], [5.672, 3.397, 19.899], [1.484, 4.438, 10.223], [5.852, 3.519, 15.45], [5.346, 9.755, 16.64], [1.175, 1.4, 17.147], [4.426, 8.31, 17.6], [1.646, 7.706, 20.289], [3.522, 2.145, 16.096], [4.27, 4.091, 17.532], [1.699, 4.548, 14.365], [4.459, 8.148, 13.774], [10.068, 3.871, 20.437], [8.596, 6.575, 16.812]]}, "run_times": ["melt and quench of 2 cells with the learned potential PET-MAD, 64 runs (173 atoms): 2,969 to 5,810 s each on 4 vCPUs (AMD EPYC, Intel Xeon).", "r²SCAN relaxation in VASP, 127 runs (173 atoms): 1,730 to 6,597 s each on 16 vCPUs (AMD EPYC, Intel Xeon).", "HSE06 single point in VASP, 4 runs (173 atoms): 1,782 to 3,195 s each on 16 vCPUs (AMD EPYC, Intel Xeon).", "r²SCAN relaxation in VASP, with no result as it passed its time limit: 24,004 s on 16 vCPUs (Intel Xeon)."]}